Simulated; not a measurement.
{"formula": "YBS3", "space_group": "P2_1/c", "property": "elastic stiffness", "method": {"name": "r²SCAN, from the stresses under strains of about 1% with the atoms relaxed, at 0 K", "program": "dft", "known_error": "In our tests of r²SCAN on semiconductors and insulators without moments, the bulk modulus was typically 6% from the measured one (167 crystals), and the shear modulus 4%, mostly too high (57)."}, "notes": ["The constants are the independent ones, in Voigt's notation, with x along a and y in the plane of a and b.", "The first three moduli are a polycrystal's, as Hill's means of Reuss's and Voigt's bounds, and they give the sound speeds and the Debye temperature. The hydrostatic bulk modulus is a single crystal's, in the limit of zero pressure. The minimum conductivity is Cahill's estimate of what vibrations alone would carry in the same solid fully disordered, at high temperature, and isn't the crystal's.", "An elastically stable crystal can still have unstable vibrations.", "The remaining notes are on the crystal's structure and ground state.", "The gap in r²SCAN is typically 20 to 30% too narrow, by our tests."], "structure": {"cell": {"a": 6.262, "b": 7.133, "c": 10.463, "beta": 124.07}, "sites": [["Y", "4e", 0.2028, 0.1282, 0.2474], ["B", "4e", 0.1972, 0.6521, 0.0936], ["S", "4e", 0.0617, 0.1973, 0.9321], ["S", "4e", 0.2756, 0.6855, 0.9523], ["S", "4e", 0.3843, 0.0041, 0.7551]], "relaxed_in": "r²SCAN", "starting_structure": "a calculated one from the Alexandria database"}, "values": {"bulk_modulus_GPa": 60.3, "shear_modulus_GPa": 31.3, "young_modulus_GPa": 80.0, "poisson_ratio": 0.28, "elastically_stable": true, "elastic_constants_GPa": {"C11": 80.4, "C12": 47.3, "C13": 43.1, "C22": 100, "C23": 45.9, "C33": 95.6, "C44": 40.1, "C55": 39.7, "C66": 38.0, "C15": -8.3, "C25": 2.9, "C35": -7.2, "C46": 4.3}, "density_g_per_cm3": 3.36, "hydrostatic_bulk_modulus_GPa": 59.6, "bulk_modulus_bounds_GPa": [59.6, 61.0], "shear_modulus_bounds_GPa": [29.7, 32.9], "universal_anisotropy_index": 0.55, "bulk_over_shear_modulus": 1.93, "young_moduli_along_x_y_z_GPa": [50.5, 64.5, 66.0], "linear_compressibilities_along_x_y_z_per_TPa": [7.48, 3.93, 5.37], "longitudinal_sound_speed_km_per_s": 5.51, "transverse_sound_speed_km_per_s": 3.05, "mean_sound_speed_km_per_s": 3.4, "debye_temperature_K": 377, "minimum_lattice_thermal_conductivity_W_per_m_K": 0.9}, "ground_state": {"method": "r²SCAN", "program": "dft", "energy_above_hull_meV_per_atom": 28, "magnetic_order": "none"}, "run_times": {"this_property": ["r²SCAN relaxation in a fixed cell for the elastic constants, 9 runs (20 atoms, 48 k-points): from 11 s (2 steps) to 26 s (6 steps) on 16 vCPUs (AMD EPYC), summing to 2.8 min."]}}